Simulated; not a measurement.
{"formula": "NaCdVO4", "space_group": "Cmcm", "property": "surface energy and band edges", "of": {"face": "(1 1 0)", "termination": "half a plane of Cd, with O at 1.08 Å beneath it as cut"}, "method": {"name": "r²SCAN on a slab, with HSE06 for the band edges that are marked so", "program": "dft", "known_error": "In our tests on ten faces, ionisation energies were on average 0.4 eV off in HSE06 and 0.8 in r²SCAN, and up to 1.1 and 1.7 too low (MgO), and seven faces' affinities 0.3 and 0.4 eV off on average, and up to 0.9 and 1.2; the surface energy is untested."}, "notes": ["The band edges are the crystal's own, and leave out the face's states in the gap.", "The cut leaves half of one plane on each side, and a face that ends in a whole plane can have very different values.", "The cut breaks 15.8 Cd–O (2.25 to 2.34 Å) and 5.3 Na–O (2.97 Å) bonds per nm², for the two new faces together.", "The slab is bare and stoichiometric. A learned potential (PET-OMat) chose its cut and starting positions, from which r²SCAN relaxed it, with its middle held. A reconstruction may have been missed.", "The remaining notes are on the crystal's structure and ground state.", "In a chromate or an alkali metal's vanadate, the gap in r²SCAN can be too wide, as four were by 15 to 23% in our tests."], "caution": "Some of these results are doubtful; see the notes after them.", "structure": {"cell": {"a": 5.828, "b": 9.129, "c": 7.034}, "sites": [["Na", "4c", 0, 0.3174, 0.25], ["Cd", "4a", 0, 0, 0], ["V", "4c", 0, 0.6498, 0.25], ["O", "8f", 0, 0.2423, 0.5562], ["O", "8g", 0.242, 0.5373, 0.25]], "relaxed_in": "r²SCAN", "starting_structure": "a calculated one from the Materials Project", "slab": {"atoms": 140, "thickness_A": 24.6, "surface_cell": {"a": 7.03, "b": 10.83, "gamma": 90.0}}}, "values": {"surface_energy_J_per_m2": 0.79, "ionisation_energy_eV": 6.47, "electron_affinity_eV": 2.91, "ionisation_energy_hse06_eV": 7.16, "electron_affinity_hse06_eV": 2.46, "gap_at_face_eV": 3.33, "filled_surface_states_above_valence_top_eV": 0.23, "tensile_surface_stress_averaged_over_directions_N_per_m": -0.4, "outer_atoms_move_out_from_slab_middle_A": {"Cd": -0.95}}, "ground_state": {"method": "r²SCAN", "program": "dft", "energy_above_hull_meV_per_atom": 0, "magnetic_order": "none"}, "notes_on_the_results": {"notes": ["Relaxing moves O atoms by up to 1.1 Å, so the values are of a face that has rearranged, and may no longer end as it was cut.", "Another cut of this face gives 0.94 J/m².", "The remaining notes are on the crystal's structure and ground state.", "Learned potentials relaxed some other structures of this formula and put them higher, and DFT didn't calculate them, so one may still be lower."]}, "run_times": {"this_property": ["The learned potential PET-OMat, first guess at the structure, which DFT may not use (14 atoms): 8 s on 4 vCPUs (AMD EPYC).", "The learned potential PET-OMat, screening and relaxations of candidate slabs, 3 runs (at most 128 atoms): from 94 s (1 face) to 11 min (13 faces) on 16 vCPUs, summing to 15 min.", "r²SCAN relaxation in a fixed cell, 8 runs (cell with vacuum): from 16 s (42 atoms, 9 k-points, 7 steps) to 2.7 min (140 atoms, 6 k-points, 7 steps) on 16 vCPUs, summing to 8.0 min.", "r²SCAN single point, 8 runs (cell with vacuum): from 18 s (56 atoms, 9 k-points) to 54 s (84 atoms, 6 k-points) on 16 vCPUs (Intel Xeon), summing to 4.4 min.", "r²SCAN single point, 8 runs: from 8 s (14 atoms, 81 k-points) to 67 s (56 atoms, 4 k-points, cell with vacuum) on 4 vCPUs (Intel Xeon), summing to 4.3 min.", "r²SCAN single point with band energies, 4 runs (cell with vacuum): from 53 s (70 atoms, 12 k-points, bands at 22 k-points) to 2.8 min (140 atoms, 6 k-points, bands at 14 k-points) on 16 vCPUs (Intel Xeon), summing to 5.7 min.", "r²SCAN single point with band energies, 2 runs (14 atoms, bands at 1 k-point): 7 s (48 k-points) and 9 s (36 k-points) on 4 vCPUs (Intel Xeon).", "HSE06 single point, 5 runs: from 11 s (14 atoms, 36 k-points) to 3.7 min (84 atoms, 4 k-points, cell with vacuum) on 16 vCPUs (Intel Xeon), summing to 8.5 min.", "Together these used 11 vCPU-hours.", "These runs were for 4 cuts of its faces together."]}}